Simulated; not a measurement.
{"formula": "Mn3CoRh2As3", "space_group": "Amm2", "property": "magnetic ground state among collinear orders", "method": {"name": "r²SCAN", "program": "dft", "known_error": "On metals of V to Ni other than oxides and halides in our tests, it told rightly whether a magnet has a net moment or is an antiferromagnet in 82 of 96, made strong magnets' net moments 14% too large on average, and gave moments to 13 of 22 that have no magnetic order. Its competing phases and elements may have used any of our builds. Put on one zero, their energies agreed within 0.13 meV per atom in nine of ten, but about one magnetic run in fifty ended in another state."}, "notes": ["The moments are spins alone, and a site's is that within a sphere whose radius is about 0.4 of its atom's shortest bond.", "A label such as Mn1 counts that element's sites, in the structure's order.", "Moments that are too large can reverse the polarisation's sign, as they do in iron.", "r²SCAN puts the magnetic metals Cr, Fe and Co too low in energy beside many of their compounds, so one that has been made can seem unstable, most of all where that element is among its competing phases.", "In our tests r²SCAN made most magnetic metals' net moments too large, a few by over half. A weak moment can be several times too large, and even a large one may not be real.", "r²SCAN's large moments on Mn made several metals' volumes over 5% too large in our tests."], "caution": "Some of these results are doubtful; see the notes after them.", "values": {"magnetic_order": "ferrimagnetic", "kind_of_order_is_decided_in_this_method": true, "net_moment_μB_per_formula_unit": 10.39, "magnetisation_T": 0.93, "site_moments_μB": {"Mn1": 3.91, "Mn2": 3.81, "Co": -0.96, "Rh": -0.06, "As1": -0.06, "As2": -0.08}, "spin_polarisation_at_fermi_level_percent": -5, "list_of_orders": [{"order": "parallel spins on Mn1 and Mn2 with Co opposed", "energy_meV_per_magnetic_atom": 0}, {"order": "spins opposed in none of the Mn2–Mn2 pairs at 3.31 Å, none of the Mn1–Mn2 pairs at 3.33 Å and all of the Mn1–Mn1 pairs at 3.68 Å", "energy_meV_per_magnetic_atom": 24}, {"order": "spins opposed in all of the Mn2–Mn2 pairs at 3.31 Å, all of the Mn1–Mn2 pairs at 3.33 Å and all of the Mn1–Mn1 pairs at 3.68 Å", "energy_meV_per_magnetic_atom": 47}]}, "structure": {"cell": {"a": 3.68, "b": 11.144, "c": 6.345}, "sites": [["Mn", "2a", 0, 0, 0], ["Mn", "4d", 0, 0.2072, 0.3947], ["Co", "2b", 0.5, 0, 0.3356], ["Rh", "4e", 0.5, 0.1292, 0.7241], ["As", "2a", 0, 0, 0.572], ["As", "4e", 0.5, 0.1621, 0.1051]], "relaxed_in": "r²SCAN", "starting_structure": "a calculated one from the Materials Project"}, "ground_state": {"method": "r²SCAN", "program": "dft", "energy_above_hull_meV_per_atom": 15}, "notes_on_the_results": {"notes": ["By their coarse meshes of k-points, the list's energies can be several meV off.", "The polarisation is averaged over about 0.1 eV, and is negative since it favours the minority spin.", "Spins are opposed in all of the Co–Mn1 pairs at 2.81 Å and in all of the Co–Mn2 pairs at 2.98 Å.", "This is the lowest state found from 11 collinear starts. The list's distances and energies, per Mn or Co atom, are from rougher runs with fewer k-points, on the structure relaxed from parallel spins. With the two compared states relaxed and with the full k-points, the best other state whose large spins aren't parallel lies 10.3 meV per Mn or Co atom higher. The list leaves out further states, from +54 up."]}}